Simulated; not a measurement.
{"material": "amorphous Hf₀.₉Zn₀.₁O₁.₆₃N₀.₁₈ on GaN", "family": "amorphous insulators on GaN and silicon carbide", "design": {"channel": "GaN", "host": "Hf", "guest": "Zn", "share": 0.1, "nitrogen": 0.1}, "what": "one periodic stack of amorphous Hf₀.₉Zn₀.₁O₁.₆₃N₀.₁₈ and GaN(0001), with two interfaces", "formula": "Ga120Hf35Zn4H18N128O71", "method": "Quenched from the melt with the learned potential PET-MAD, and partly relaxed in r²SCAN with the channel's inner planes held. The barriers use this stack's line-up, HSE06 edges for the channel, and dielectric-dependent PBE0 edges for the vibrating glass. The channel is two mirrored halves, whose backs are capped with hydrogen and face each other across a gap.", "check_against_measurements": {"summary": "Barriers for holes were compared with 18 photoemission values from three groups, mostly of simple oxides on GaN. A change of insulator within one group's values was 0.63 eV off, against 1.03 eV for predicting no change, but among the metal oxides alone it was hardly better than predicting no change. Barriers for electrons failed the same check (1.6 eV off, no better than no change), and oxynitrides, the interface's own dipole and the other properties are unchecked.", "properties": {"barrier for holes": {"bar": "missed, with an error in a change of 0.63 eV, where 0.5 was allowed and predicting no change gives 1.03", "least_change_taken_as_resolved": "0.65 eV"}}, "failed": {"barrier for electrons": "an error in a change of 1.63 eV, against a bar of 0.50 and 1.60 for predicting no change"}}, "known_limit": "Against 12 measured cases on GaN and SiC, ten of this method's conduction edges were within about 0.8 eV, as often high as low. MgO's was about 3 eV too low, and that of an oxide of Al and Ti 1.5 eV too high. So a change in the barrier for electrons between insulators was no better than predicting none.", "caveats": ["By our own rule, a cell is partly crystallised if its cations' strongest Bragg peak is over half a perfect crystal's. Glassy ones have 0.15 to 0.4 of it, and some lie between.", "The hybrid's gaps of these glasses can miss those of real films by about 2 eV either way. Silica's is 9.9 eV against a measured 8.9 (Afanas'ev and Stesmans, 2000), and MgO's barriers on GaN are 2.3 eV for holes and 0.1 for electrons, against a measured 1.2 and 2.8 (Supardan and colleagues, 2019)."], "against_photoemission": "This very pair wasn't compared. In the check's HfO₂ on GaN, the barrier for holes is 0.31 eV above the median of 2 series of measurements (whose values span 1.3 eV). Nitrogen moves the valence edge, and this design may miss by another amount.", "quench_ps": 13.8, "partly_crystallised": false, "strongest_bragg_peak_of_the_cations": 0.3, "barriers_ev": {"electrons": 1.408, "holes": 0.553}, "r2scan_gap_at_one_k_point_ev": 2.039, "largest_force_left_ev_angstrom": 0.055, "structure_from_learned_potential": {"lattice_angstrom": [[9.567, 5.524, 0.0], [-9.567, 5.524, 0.0], [0.0, 0.0, 44.586]], "sites_fractional": [["Ga", 0.0003, 0.4974, 0.6306], ["Ga", 0.1637, 0.8279, 0.6287], ["Ga", 0.9938, 0.9935, 0.6292], ["Ga", 0.1631, 0.3248, 0.631], ["Ga", 0.3315, 0.6589, 0.6304], ["Ga", 0.33, 0.1602, 0.6262], ["Ga", 0.4941, 0.4875, 0.6306], ["Ga", 0.662, 0.8256, 0.6279], ["Ga", 0.4955, 0.9923, 0.6247], ["Ga", 0.6641, 0.3301, 0.6275], ["Ga", 0.8298, 0.6593, 0.6294], ["Ga", 0.8266, 0.1599, 0.6288], ["N", 0.1672, 0.6628, 0.6153], ["N", 0.3285, 0.9933, 0.6132], ["N", 0.1608, 0.1592, 0.6148], ["N", 0.3294, 0.4915, 0.6155], ["N", 0.4956, 0.8236, 0.614], ["N", 0.496, 0.3272, 0.6136], ["N", 0.6614, 0.6572, 0.6158], ["N", 0.8277, 0.9938, 0.6143], ["N", 0.6634, 0.1627, 0.6141], ["N", 0.8358, 0.4976, 0.6148], ["N", 0.9957, 0.8276, 0.6154], ["N", 0.9963, 0.3277, 0.6162], ["Ga", 0.1671, 0.666, 0.5714], ["Ga", 0.3321, 0.9991, 0.57], ["Ga", 0.1654, 0.1661, 0.571], ["Ga", 0.333, 0.4988, 0.5717], ["Ga", 0.4991, 0.8308, 0.5704], ["Ga", 0.4997, 0.3335, 0.5705], ["Ga", 0.6658, 0.6647, 0.5714], ["Ga", 0.8328, 0.9994, 0.5708], ["Ga", 0.6672, 0.167, 0.5704], ["Ga", 0.8347, 0.5004, 0.5711], ["Ga", 0.9994, 0.8327, 0.5713], ["Ga", 0.0001, 0.3332, 0.5718], ["N", 0.0, 0.5, 0.5567], ["N", 0.1667, 0.8333, 0.5567], ["N", 0.0, 0.0, 0.5567], ["N", 0.1667, 0.3333, 0.5567], ["N", 0.3333, 0.6667, 0.5567], ["N", 0.3333, 0.1667, 0.5567], ["N", 0.5, 0.5, 0.5567], ["N", 0.6667, 0.8333, 0.5567], ["N", 0.5, 0.0, 0.5567], ["N", 0.6667, 0.3333, 0.5567], ["N", 0.8333, 0.6667, 0.5567], ["N", 0.8333, 0.1667, 0.5567], ["Ga", 0.0, 0.5, 0.5128], ["Ga", 0.1667, 0.8333, 0.5128], ["Ga", 0.0, 0.0, 0.5128], ["Ga", 0.1667, 0.3333, 0.5128], ["Ga", 0.3333, 0.6667, 0.5128], ["Ga", 0.3333, 0.1667, 0.5128], ["Ga", 0.5, 0.5, 0.5128], ["Ga", 0.6667, 0.8333, 0.5128], ["Ga", 0.5, 0.0, 0.5128], ["Ga", 0.6667, 0.3333, 0.5128], ["Ga", 0.8333, 0.6667, 0.5128], ["Ga", 0.8333, 0.1667, 0.5128], ["N", 0.1667, 0.6667, 0.4984], ["N", 0.3333, 1.0, 0.4984], ["N", 0.1667, 0.1667, 0.4984], ["N", 0.3333, 0.5, 0.4984], ["N", 0.5, 0.8333, 0.4984], ["N", 0.5, 0.3333, 0.4984], ["N", 0.6667, 0.6667, 0.4984], ["N", 0.8333, 1.0, 0.4984], ["N", 0.6667, 0.1667, 0.4984], ["N", 0.8333, 0.5, 0.4984], ["N", 0.0, 0.8333, 0.4984], ["N", 1.0, 0.3333, 0.4984], ["Ga", 0.1667, 0.6667, 0.4545], ["Ga", 0.3333, 1.0, 0.4545], ["Ga", 0.1667, 0.1667, 0.4545], ["Ga", 0.3333, 0.5, 0.4545], ["Ga", 0.5, 0.8333, 0.4545], ["Ga", 0.5, 0.3333, 0.4545], ["Ga", 0.6667, 0.6667, 0.4545], ["Ga", 0.8333, 1.0, 0.4545], ["Ga", 0.6667, 0.1667, 0.4545], ["Ga", 0.8333, 0.5, 0.4545], ["Ga", 0.0, 0.8333, 0.4545], ["Ga", 1.0, 0.3333, 0.4545], ["N", 0.0, 0.5, 0.4402], ["N", 0.1667, 0.8333, 0.4402], ["N", 0.0, 0.0, 0.4402], ["N", 0.1667, 0.3333, 0.4402], ["N", 0.3333, 0.6667, 0.4402], ["N", 0.3333, 0.1667, 0.4402], ["N", 0.5, 0.5, 0.4402], ["N", 0.6667, 0.8333, 0.4402], ["N", 0.5, 0.0, 0.4402], ["N", 0.6667, 0.3333, 0.4402], ["N", 0.8333, 0.6667, 0.4402], ["N", 0.8333, 0.1667, 0.4402], ["Ga", 0.0, 0.5, 0.3963], ["Ga", 0.1667, 0.8333, 0.3963], ["Ga", 0.0, 0.0, 0.3963], ["Ga", 0.1667, 0.3333, 0.3963], ["Ga", 0.3333, 0.6667, 0.3963], ["Ga", 0.3333, 0.1667, 0.3963], ["Ga", 0.5, 0.5, 0.3963], ["Ga", 0.6667, 0.8333, 0.3963], ["Ga", 0.5, 0.0, 0.3963], ["Ga", 0.6667, 0.3333, 0.3963], ["Ga", 0.8333, 0.6667, 0.3963], ["Ga", 0.8333, 0.1667, 0.3963], ["N", 0.1667, 0.6667, 0.3819], ["N", 0.3333, 1.0, 0.3819], ["N", 0.1667, 0.1667, 0.3819], ["N", 0.3333, 0.5, 0.3819], ["N", 0.5, 0.8333, 0.3819], ["N", 0.5, 0.3333, 0.3819], ["N", 0.6667, 0.6667, 0.3819], ["N", 0.8333, 1.0, 0.3819], ["N", 0.6667, 0.1667, 0.3819], ["N", 0.8333, 0.5, 0.3819], ["N", 0.0, 0.8333, 0.3819], ["N", 1.0, 0.3333, 0.3819], ["H", 0.3333, 1.0, 0.3591], ["H", 0.1667, 0.1667, 0.3591], ["H", 0.3333, 0.5, 0.3591], ["H", 0.5, 0.8333, 0.3591], ["H", 0.6667, 0.6667, 0.3591], ["H", 0.6667, 0.1667, 0.3591], ["H", 0.8333, 0.5, 0.3591], ["H", 0.0, 0.8333, 0.3591], ["H", 1.0, 0.3333, 0.3591], ["Ga", 0.9976, 0.5, 0.0006], ["Ga", 0.1606, 0.8321, 0.0027], ["Ga", 0.9989, 0.9995, 0.9989], ["Ga", 0.1622, 0.3332, 0.0032], ["Ga", 0.3303, 0.6644, 0.0002], ["Ga", 0.3326, 0.1685, 0.0075], ["Ga", 0.5092, 0.51, 0.0005], ["Ga", 0.6675, 0.8364, 0.0001], ["Ga", 0.4966, 0.9948, 0.998], ["Ga", 0.6711, 0.3377, 0.996], ["Ga", 0.8371, 0.6745, 0.9962], ["Ga", 0.8307, 0.1663, 0.0003], ["N", 0.1665, 0.6672, 0.015], ["N", 0.334, 0.0007, 0.0139], ["N", 0.1653, 0.1668, 0.0152], ["N", 0.3355, 0.5005, 0.0143], ["N", 0.4971, 0.8318, 0.0141], ["N", 0.5024, 0.3366, 0.0125], ["N", 0.6726, 0.6728, 0.0146], ["N", 0.8348, 0.0014, 0.0145], ["N", 0.6595, 0.1662, 0.0126], ["N", 0.8295, 0.5036, 0.0135], ["N", 0.9976, 0.8347, 0.0152], ["N", 0.9962, 0.3324, 0.0161], ["Ga", 0.1664, 0.6657, 0.0586], ["Ga", 0.3341, 0.9985, 0.059], ["Ga", 0.1642, 0.1658, 0.0594], ["Ga", 0.3343, 0.5008, 0.0584], ["Ga", 0.5, 0.8331, 0.058], ["Ga", 0.5032, 0.3359, 0.0583], ["Ga", 0.6692, 0.6685, 0.058], ["Ga", 0.8336, 0.0002, 0.058], ["Ga", 0.6656, 0.1671, 0.0572], ["Ga", 0.8326, 0.5012, 0.0572], ["Ga", 0.9982, 0.8327, 0.0583], ["Ga", 0.9985, 0.3332, 0.059], ["N", 0.0, 0.5, 0.0726], ["N", 0.1667, 0.8333, 0.0726], ["N", 0.0, 0.0, 0.0726], ["N", 0.1667, 0.3333, 0.0726], ["N", 0.3333, 0.6667, 0.0726], ["N", 0.3333, 0.1667, 0.0726], ["N", 0.5, 0.5, 0.0726], ["N", 0.6667, 0.8333, 0.0726], ["N", 0.5, 0.0, 0.0726], ["N", 0.6667, 0.3333, 0.0726], ["N", 0.8333, 0.6667, 0.0726], ["N", 0.8333, 0.1667, 0.0726], ["Ga", 0.0, 0.5, 0.1165], ["Ga", 0.1667, 0.8333, 0.1165], ["Ga", 0.0, 0.0, 0.1165], ["Ga", 0.1667, 0.3333, 0.1165], ["Ga", 0.3333, 0.6667, 0.1165], ["Ga", 0.3333, 0.1667, 0.1165], ["Ga", 0.5, 0.5, 0.1165], ["Ga", 0.6667, 0.8333, 0.1165], ["Ga", 0.5, 0.0, 0.1165], ["Ga", 0.6667, 0.3333, 0.1165], ["Ga", 0.8333, 0.6667, 0.1165], ["Ga", 0.8333, 0.1667, 0.1165], ["N", 0.1667, 0.6667, 0.1309], ["N", 0.3333, 1.0, 0.1309], ["N", 0.1667, 0.1667, 0.1309], ["N", 0.3333, 0.5, 0.1309], ["N", 0.5, 0.8333, 0.1309], ["N", 0.5, 0.3333, 0.1309], ["N", 0.6667, 0.6667, 0.1309], ["N", 0.8333, 1.0, 0.1309], ["N", 0.6667, 0.1667, 0.1309], ["N", 0.8333, 0.5, 0.1309], ["N", 0.0, 0.8333, 0.1309], ["N", 1.0, 0.3333, 0.1309], ["Ga", 0.1667, 0.6667, 0.1748], ["Ga", 0.3333, 1.0, 0.1748], ["Ga", 0.1667, 0.1667, 0.1748], ["Ga", 0.3333, 0.5, 0.1748], ["Ga", 0.5, 0.8333, 0.1748], ["Ga", 0.5, 0.3333, 0.1748], ["Ga", 0.6667, 0.6667, 0.1748], ["Ga", 0.8333, 1.0, 0.1748], ["Ga", 0.6667, 0.1667, 0.1748], ["Ga", 0.8333, 0.5, 0.1748], ["Ga", 0.0, 0.8333, 0.1748], ["Ga", 1.0, 0.3333, 0.1748], ["N", 0.0, 0.5, 0.1891], ["N", 0.1667, 0.8333, 0.1891], ["N", 0.0, 0.0, 0.1891], ["N", 0.1667, 0.3333, 0.1891], ["N", 0.3333, 0.6667, 0.1891], ["N", 0.3333, 0.1667, 0.1891], ["N", 0.5, 0.5, 0.1891], ["N", 0.6667, 0.8333, 0.1891], ["N", 0.5, 0.0, 0.1891], ["N", 0.6667, 0.3333, 0.1891], ["N", 0.8333, 0.6667, 0.1891], ["N", 0.8333, 0.1667, 0.1891], ["Ga", 0.0, 0.5, 0.233], ["Ga", 0.1667, 0.8333, 0.233], ["Ga", 0.0, 0.0, 0.233], ["Ga", 0.1667, 0.3333, 0.233], ["Ga", 0.3333, 0.6667, 0.233], ["Ga", 0.3333, 0.1667, 0.233], ["Ga", 0.5, 0.5, 0.233], ["Ga", 0.6667, 0.8333, 0.233], ["Ga", 0.5, 0.0, 0.233], ["Ga", 0.6667, 0.3333, 0.233], ["Ga", 0.8333, 0.6667, 0.233], ["Ga", 0.8333, 0.1667, 0.233], ["N", 0.1667, 0.6667, 0.2474], ["N", 0.3333, 1.0, 0.2474], ["N", 0.1667, 0.1667, 0.2474], ["N", 0.3333, 0.5, 0.2474], ["N", 0.5, 0.8333, 0.2474], ["N", 0.5, 0.3333, 0.2474], ["N", 0.6667, 0.6667, 0.2474], ["N", 0.8333, 1.0, 0.2474], ["N", 0.6667, 0.1667, 0.2474], ["N", 0.8333, 0.5, 0.2474], ["N", 0.0, 0.8333, 0.2474], ["N", 1.0, 0.3333, 0.2474], ["H", 0.3333, 1.0, 0.2702], ["H", 0.1667, 0.1667, 0.2702], ["H", 0.3333, 0.5, 0.2702], ["H", 0.5, 0.8333, 0.2702], ["H", 0.6667, 0.6667, 0.2702], ["H", 0.6667, 0.1667, 0.2702], ["H", 0.8333, 0.5, 0.2702], ["H", 0.0, 0.8333, 0.2702], ["H", 1.0, 0.3333, 0.2702], ["Hf", 0.2493, 0.2512, 0.8808], ["O", 0.1979, 0.4189, 0.8007], ["Zn", 0.4995, 0.6376, 0.6925], ["Zn", 0.0782, 0.6817, 0.869], ["O", 0.6549, 0.9473, 0.7891], ["O", 0.1262, 0.1443, 0.7196], ["Hf", 0.3488, 0.9996, 0.6921], ["Hf", 0.5575, 0.3229, 0.9154], ["Hf", 0.1539, 0.0044, 0.7452], ["O", 0.9088, 0.4066, 0.9044], ["O", 0.0922, 0.0646, 0.8991], ["O", 0.7165, 0.8996, 0.9053], ["O", 0.235, 0.8691, 0.726], ["N", 0.6599, 0.656, 0.7248], ["O", 0.5245, 0.6501, 0.78], ["O", 0.1599, 0.3398, 0.9617], ["Hf", 0.8981, 0.0075, 0.8801], ["O", 0.8916, 0.1724, 0.901], ["O", 0.6493, 0.8188, 0.6704], ["O", 0.3123, 0.6479, 0.9573], ["O", 0.9718, 0.8494, 0.7274], ["O", 0.67, 0.3606, 0.667], ["O", 0.4817, 0.4646, 0.6725], ["O", 0.2665, 0.9659, 0.9119], ["O", 0.8517, 0.6654, 0.8128], ["O", 0.4384, 0.2187, 0.8762], ["O", 0.1699, 0.1172, 0.7799], ["O", 0.9497, 0.9334, 0.8429], ["Hf", 0.8787, 0.5434, 0.9321], ["O", 0.9922, 0.3173, 0.7212], ["O", 0.8022, 0.1313, 0.6706], ["Hf", 0.1659, 0.4846, 0.6953], ["O", 0.0656, 0.2193, 0.8563], ["Zn", 0.3131, 0.7539, 0.7408], ["O", 0.1396, 0.5408, 0.8565], ["Hf", 0.9881, 0.3239, 0.938], ["Hf", 0.2851, 0.7973, 0.936], ["O", 0.9572, 0.9839, 0.6703], ["Hf", 0.574, 0.2186, 0.7478], ["O", 0.0643, 0.704, 0.9112], ["Hf", 0.3364, 0.4758, 0.9384], ["O", 0.4401, 0.3802, 0.7929], ["O", 0.4741, 0.9494, 0.9553], ["Hf", 0.8888, 0.6973, 0.7685], ["N", 0.8221, 0.161, 0.9587], ["Hf", 0.189, 0.5913, 0.8108], ["O", 0.9893, 0.5313, 0.787], ["O", 0.5271, 0.5462, 0.9594], ["O", 0.5293, 0.3614, 0.725], ["Hf", 0.7974, 0.8935, 0.8167], ["N", 0.9841, 0.4854, 0.9595], ["O", 0.7452, 0.3365, 0.7207], ["Hf", 0.4858, 0.5494, 0.8217], ["Hf", 0.2733, 0.9069, 0.8021], ["Hf", 0.3355, 0.5999, 0.8768], ["N", 0.6887, 0.5192, 0.9025], ["Hf", 0.9208, 0.4231, 0.7456], ["O", 0.0971, 0.8463, 0.7781], ["Hf", 0.4619, 0.2391, 0.8247], ["O", 0.6691, 0.3587, 0.9539], ["O", 0.0318, 0.0033, 0.9591], ["N", 0.1875, 0.418, 0.9027], ["O", 0.4338, 0.1155, 0.7838], ["O", 0.3324, 0.1506, 0.668], ["Hf", 0.7559, 0.1414, 0.8108], ["Hf", 0.635, 0.979, 0.6945], ["Hf", 0.9708, 0.1504, 0.6979], ["O", 0.3746, 0.4478, 0.8591], ["O", 0.7605, 0.2534, 0.772], ["Hf", 0.8231, 0.8203, 0.698], ["O", 0.7202, 0.4797, 0.7721], ["Zn", 0.0677, 0.7056, 0.701], ["O", 0.1423, 0.5795, 0.7316], ["O", 0.8694, 0.8001, 0.8961], ["O", 0.7601, 0.02, 0.8461], ["Hf", 0.6749, 0.022, 0.9324], ["O", 0.5377, 0.0634, 0.7203], ["N", 0.1564, 0.3069, 0.6737], ["O", 0.3905, 0.0221, 0.8381], ["O", 0.1686, 0.7589, 0.8317], ["O", 0.261, 0.187, 0.8371], ["N", 0.789, 0.9749, 0.7207], ["O", 0.6492, 0.246, 0.8249], ["O", 0.9223, 0.1142, 0.7993], ["Hf", 0.4142, 0.0149, 0.8825], ["O", 0.3738, 0.3202, 0.9214], ["Hf", 0.9885, 0.3458, 0.8708], ["O", 0.6647, 0.8471, 0.9587], ["Hf", 0.6502, 0.8328, 0.7538], ["O", 0.495, 0.8021, 0.7236], ["O", 0.31, 0.7647, 0.7841], ["Hf", 0.3178, 0.2862, 0.6983], ["O", 0.3419, 0.4552, 0.7251], ["O", 0.6585, 0.7151, 0.8405], ["O", 0.907, 0.5915, 0.7271], ["O", 0.0334, 0.5209, 0.672], ["O", 0.3612, 0.8013, 0.8925], ["Hf", 0.5042, 0.4953, 0.7528], ["Hf", 0.7108, 0.4837, 0.7001], ["O", 0.8859, 0.5445, 0.8559], ["Hf", 0.8046, 0.4531, 0.8145], ["O", 0.6145, 0.4571, 0.8363], ["Hf", 0.6849, 0.7125, 0.9295], ["O", 0.1766, 0.8443, 0.6701], ["O", 0.1635, 0.8392, 0.9614], ["O", 0.8226, 0.6632, 0.6718], ["O", 0.3432, 0.1322, 0.7247], ["O", 0.4838, 0.9725, 0.666], ["O", 0.815, 0.8294, 0.7749], ["N", 0.8495, 0.7009, 0.9532], ["O", 0.5863, 0.1281, 0.9068], ["Hf", 0.7679, 0.6307, 0.8628], ["O", 0.3333, 0.6336, 0.6723], ["Hf", 0.0509, 0.8917, 0.9282], ["Hf", 0.1242, 0.2167, 0.81], ["O", 0.9043, 0.3302, 0.8299], ["O", 0.3826, 0.6581, 0.8326], ["O", 0.4779, 0.6286, 0.9088]]}, "structure_after_r2scan": {"lattice_angstrom": [[9.567, 5.524, 0.0], [-9.567, 5.524, 0.0], [0.0, 0.0, 44.586]], "sites_fractional": [["Ga", 0.0036, 0.5006, 0.6305], ["Ga", 0.1685, 0.8319, 0.6298], ["Ga", 0.9985, 0.9982, 0.6291], ["Ga", 0.1682, 0.3303, 0.6309], ["Ga", 0.3359, 0.6632, 0.6303], ["Ga", 0.3348, 0.1646, 0.6267], ["Ga", 0.4993, 0.4941, 0.6304], ["Ga", 0.6664, 0.8294, 0.6285], ["Ga", 0.4998, 0.9958, 0.6249], ["Ga", 0.6682, 0.3341, 0.6276], ["Ga", 0.8346, 0.6639, 0.6292], ["Ga", 0.8312, 0.1642, 0.629], ["N", 0.1709, 0.6668, 0.6155], ["N", 0.3325, 0.997, 0.6136], ["N", 0.1657, 0.1634, 0.6149], ["N", 0.3341, 0.4965, 0.6152], ["N", 0.5001, 0.8274, 0.6141], ["N", 0.5002, 0.3319, 0.6137], ["N", 0.6665, 0.6623, 0.6155], ["N", 0.8315, 0.9976, 0.6144], ["N", 0.6672, 0.1661, 0.6142], ["N", 0.8395, 0.5017, 0.6146], ["N", 0.0011, 0.832, 0.6156], ["N", 0.0001, 0.3313, 0.616], ["Ga", 0.1675, 0.6667, 0.5717], ["Ga", 0.3323, 0.9993, 0.5703], ["Ga", 0.1661, 0.1667, 0.5712], ["Ga", 0.3334, 0.4994, 0.5717], ["Ga", 0.4996, 0.8312, 0.5706], ["Ga", 0.5001, 0.3339, 0.5706], ["Ga", 0.6663, 0.6656, 0.5714], ["Ga", 0.833, 0.9998, 0.571], ["Ga", 0.6676, 0.1674, 0.5706], ["Ga", 0.8352, 0.5009, 0.5711], ["Ga", 0.0003, 0.8333, 0.5715], ["Ga", 0.0004, 0.3335, 0.5718], ["N", 0.0, 0.5, 0.5567], ["N", 0.1667, 0.8333, 0.5567], ["N", 0.0, 0.0, 0.5567], ["N", 0.1667, 0.3333, 0.5567], ["N", 0.3333, 0.6667, 0.5567], ["N", 0.3333, 0.1667, 0.5567], ["N", 0.5, 0.5, 0.5567], ["N", 0.6667, 0.8333, 0.5567], ["N", 0.5, 0.0, 0.5567], ["N", 0.6667, 0.3333, 0.5567], ["N", 0.8333, 0.6667, 0.5567], ["N", 0.8333, 0.1667, 0.5567], ["Ga", 0.0, 0.5, 0.5128], ["Ga", 0.1667, 0.8333, 0.5128], ["Ga", 0.0, 0.0, 0.5128], ["Ga", 0.1667, 0.3333, 0.5128], ["Ga", 0.3333, 0.6667, 0.5128], ["Ga", 0.3333, 0.1667, 0.5128], ["Ga", 0.5, 0.5, 0.5128], ["Ga", 0.6667, 0.8333, 0.5128], ["Ga", 0.5, 0.0, 0.5128], ["Ga", 0.6667, 0.3333, 0.5128], ["Ga", 0.8333, 0.6667, 0.5128], ["Ga", 0.8333, 0.1667, 0.5128], ["N", 0.1667, 0.6667, 0.4984], ["N", 0.3333, 1.0, 0.4984], ["N", 0.1667, 0.1667, 0.4984], ["N", 0.3333, 0.5, 0.4984], ["N", 0.5, 0.8333, 0.4984], ["N", 0.5, 0.3333, 0.4984], ["N", 0.6667, 0.6667, 0.4984], ["N", 0.8333, 1.0, 0.4984], ["N", 0.6667, 0.1667, 0.4984], ["N", 0.8333, 0.5, 0.4984], ["N", 0.0, 0.8333, 0.4984], ["N", 1.0, 0.3333, 0.4984], ["Ga", 0.1667, 0.6667, 0.4545], ["Ga", 0.3333, 1.0, 0.4545], ["Ga", 0.1667, 0.1667, 0.4545], ["Ga", 0.3333, 0.5, 0.4545], ["Ga", 0.5, 0.8333, 0.4545], ["Ga", 0.5, 0.3333, 0.4545], ["Ga", 0.6667, 0.6667, 0.4545], ["Ga", 0.8333, 1.0, 0.4545], ["Ga", 0.6667, 0.1667, 0.4545], ["Ga", 0.8333, 0.5, 0.4545], ["Ga", 0.0, 0.8333, 0.4545], ["Ga", 1.0, 0.3333, 0.4545], ["N", 0.0, 0.5, 0.4402], ["N", 0.1667, 0.8333, 0.4402], ["N", 0.0, 0.0, 0.4402], ["N", 0.1667, 0.3333, 0.4402], ["N", 0.3333, 0.6667, 0.4402], ["N", 0.3333, 0.1667, 0.4402], ["N", 0.5, 0.5, 0.4402], ["N", 0.6667, 0.8333, 0.4402], ["N", 0.5, 0.0, 0.4402], ["N", 0.6667, 0.3333, 0.4402], ["N", 0.8333, 0.6667, 0.4402], ["N", 0.8333, 0.1667, 0.4402], ["Ga", 0.0, 0.5, 0.3963], ["Ga", 0.1667, 0.8333, 0.3963], ["Ga", 0.0, 0.0, 0.3963], ["Ga", 0.1667, 0.3333, 0.3963], ["Ga", 0.3333, 0.6667, 0.3963], ["Ga", 0.3333, 0.1667, 0.3963], ["Ga", 0.5, 0.5, 0.3963], ["Ga", 0.6667, 0.8333, 0.3963], ["Ga", 0.5, 0.0, 0.3963], ["Ga", 0.6667, 0.3333, 0.3963], ["Ga", 0.8333, 0.6667, 0.3963], ["Ga", 0.8333, 0.1667, 0.3963], ["N", 0.1667, 0.6667, 0.3819], ["N", 0.3333, 1.0, 0.3819], ["N", 0.1667, 0.1667, 0.3819], ["N", 0.3333, 0.5, 0.3819], ["N", 0.5, 0.8333, 0.3819], ["N", 0.5, 0.3333, 0.3819], ["N", 0.6667, 0.6667, 0.3819], ["N", 0.8333, 1.0, 0.3819], ["N", 0.6667, 0.1667, 0.3819], ["N", 0.8333, 0.5, 0.3819], ["N", 0.0, 0.8333, 0.3819], ["N", 1.0, 0.3333, 0.3819], ["H", 0.3333, 1.0, 0.3591], ["H", 0.1667, 0.1667, 0.3591], ["H", 0.3333, 0.5, 0.3591], ["H", 0.5, 0.8333, 0.3591], ["H", 0.6667, 0.6667, 0.3591], ["H", 0.6667, 0.1667, 0.3591], ["H", 0.8333, 0.5, 0.3591], ["H", 0.0, 0.8333, 0.3591], ["H", 1.0, 0.3333, 0.3591], ["Ga", 0.9973, 0.5012, 0.0002], ["Ga", 0.1608, 0.8331, 0.0027], ["Ga", 0.9994, 0.0004, 0.9993], ["Ga", 0.1628, 0.335, 0.003], ["Ga", 0.3306, 0.6665, 0.0002], ["Ga", 0.3325, 0.1692, 0.0071], ["Ga", 0.5086, 0.511, 0.0004], ["Ga", 0.6674, 0.8373, 0.0002], ["Ga", 0.4977, 0.9969, 0.9984], ["Ga", 0.6708, 0.339, 0.9956], ["Ga", 0.8367, 0.675, 0.9965], ["Ga", 0.8313, 0.1674, 0.0001], ["N", 0.1665, 0.6682, 0.0151], ["N", 0.3345, 0.002, 0.0142], ["N", 0.166, 0.1687, 0.0153], ["N", 0.3356, 0.5023, 0.0144], ["N", 0.4976, 0.8333, 0.0144], ["N", 0.5023, 0.3376, 0.0126], ["N", 0.672, 0.6738, 0.0148], ["N", 0.835, 0.0023, 0.0146], ["N", 0.6603, 0.1681, 0.0128], ["N", 0.8292, 0.5036, 0.0136], ["N", 0.9984, 0.836, 0.0155], ["N", 0.9968, 0.334, 0.016], ["Ga", 0.1663, 0.6658, 0.0584], ["Ga", 0.3342, 0.9987, 0.0589], ["Ga", 0.1644, 0.1662, 0.0592], ["Ga", 0.3342, 0.5011, 0.0582], ["Ga", 0.5, 0.8332, 0.058], ["Ga", 0.5033, 0.3361, 0.0581], ["Ga", 0.6691, 0.6687, 0.0579], ["Ga", 0.8336, 0.0003, 0.0579], ["Ga", 0.6657, 0.1675, 0.0571], ["Ga", 0.8324, 0.501, 0.0571], ["Ga", 0.9981, 0.8327, 0.0584], ["Ga", 0.9986, 0.3334, 0.0588], ["N", 0.0, 0.5, 0.0726], ["N", 0.1667, 0.8333, 0.0726], ["N", 0.0, 0.0, 0.0726], ["N", 0.1667, 0.3333, 0.0726], ["N", 0.3333, 0.6667, 0.0726], ["N", 0.3333, 0.1667, 0.0726], ["N", 0.5, 0.5, 0.0726], ["N", 0.6667, 0.8333, 0.0726], ["N", 0.5, 0.0, 0.0726], ["N", 0.6667, 0.3333, 0.0726], ["N", 0.8333, 0.6667, 0.0726], ["N", 0.8333, 0.1667, 0.0726], ["Ga", 0.0, 0.5, 0.1165], ["Ga", 0.1667, 0.8333, 0.1165], ["Ga", 0.0, 0.0, 0.1165], ["Ga", 0.1667, 0.3333, 0.1165], ["Ga", 0.3333, 0.6667, 0.1165], ["Ga", 0.3333, 0.1667, 0.1165], ["Ga", 0.5, 0.5, 0.1165], ["Ga", 0.6667, 0.8333, 0.1165], ["Ga", 0.5, 0.0, 0.1165], ["Ga", 0.6667, 0.3333, 0.1165], ["Ga", 0.8333, 0.6667, 0.1165], ["Ga", 0.8333, 0.1667, 0.1165], ["N", 0.1667, 0.6667, 0.1309], ["N", 0.3333, 1.0, 0.1309], ["N", 0.1667, 0.1667, 0.1309], ["N", 0.3333, 0.5, 0.1309], ["N", 0.5, 0.8333, 0.1309], ["N", 0.5, 0.3333, 0.1309], ["N", 0.6667, 0.6667, 0.1309], ["N", 0.8333, 1.0, 0.1309], ["N", 0.6667, 0.1667, 0.1309], ["N", 0.8333, 0.5, 0.1309], ["N", 0.0, 0.8333, 0.1309], ["N", 1.0, 0.3333, 0.1309], ["Ga", 0.1667, 0.6667, 0.1748], ["Ga", 0.3333, 1.0, 0.1748], ["Ga", 0.1667, 0.1667, 0.1748], ["Ga", 0.3333, 0.5, 0.1748], ["Ga", 0.5, 0.8333, 0.1748], ["Ga", 0.5, 0.3333, 0.1748], ["Ga", 0.6667, 0.6667, 0.1748], ["Ga", 0.8333, 1.0, 0.1748], ["Ga", 0.6667, 0.1667, 0.1748], ["Ga", 0.8333, 0.5, 0.1748], ["Ga", 0.0, 0.8333, 0.1748], ["Ga", 1.0, 0.3333, 0.1748], ["N", 0.0, 0.5, 0.1891], ["N", 0.1667, 0.8333, 0.1891], ["N", 0.0, 0.0, 0.1891], ["N", 0.1667, 0.3333, 0.1891], ["N", 0.3333, 0.6667, 0.1891], ["N", 0.3333, 0.1667, 0.1891], ["N", 0.5, 0.5, 0.1891], ["N", 0.6667, 0.8333, 0.1891], ["N", 0.5, 0.0, 0.1891], ["N", 0.6667, 0.3333, 0.1891], ["N", 0.8333, 0.6667, 0.1891], ["N", 0.8333, 0.1667, 0.1891], ["Ga", 0.0, 0.5, 0.233], ["Ga", 0.1667, 0.8333, 0.233], ["Ga", 0.0, 0.0, 0.233], ["Ga", 0.1667, 0.3333, 0.233], ["Ga", 0.3333, 0.6667, 0.233], ["Ga", 0.3333, 0.1667, 0.233], ["Ga", 0.5, 0.5, 0.233], ["Ga", 0.6667, 0.8333, 0.233], ["Ga", 0.5, 0.0, 0.233], ["Ga", 0.6667, 0.3333, 0.233], ["Ga", 0.8333, 0.6667, 0.233], ["Ga", 0.8333, 0.1667, 0.233], ["N", 0.1667, 0.6667, 0.2474], ["N", 0.3333, 1.0, 0.2474], ["N", 0.1667, 0.1667, 0.2474], ["N", 0.3333, 0.5, 0.2474], ["N", 0.5, 0.8333, 0.2474], ["N", 0.5, 0.3333, 0.2474], ["N", 0.6667, 0.6667, 0.2474], ["N", 0.8333, 1.0, 0.2474], ["N", 0.6667, 0.1667, 0.2474], ["N", 0.8333, 0.5, 0.2474], ["N", 0.0, 0.8333, 0.2474], ["N", 1.0, 0.3333, 0.2474], ["H", 0.3333, 1.0, 0.2702], ["H", 0.1667, 0.1667, 0.2702], ["H", 0.3333, 0.5, 0.2702], ["H", 0.5, 0.8333, 0.2702], ["H", 0.6667, 0.6667, 0.2702], ["H", 0.6667, 0.1667, 0.2702], ["H", 0.8333, 0.5, 0.2702], ["H", 0.0, 0.8333, 0.2702], ["H", 1.0, 0.3333, 0.2702], ["Hf", 0.2516, 0.2544, 0.8802], ["O", 0.1752, 0.428, 0.798], ["Zn", 0.5055, 0.6446, 0.6945], ["Zn", 0.0779, 0.6918, 0.8691], ["O", 0.6663, 0.9562, 0.7895], ["O", 0.1433, 0.1549, 0.718], ["Hf", 0.3642, 0.0106, 0.6926], ["Hf", 0.5596, 0.334, 0.9145], ["Hf", 0.173, 0.0241, 0.7451], ["O", 0.9081, 0.4123, 0.9035], ["O", 0.0946, 0.0695, 0.899], ["O", 0.715, 0.9042, 0.9053], ["O", 0.2536, 0.8844, 0.7275], ["N", 0.6837, 0.6665, 0.7275], ["O", 0.545, 0.6602, 0.7807], ["O", 0.1595, 0.3459, 0.9619], ["Hf", 0.8972, 0.0092, 0.8811], ["O", 0.8955, 0.1779, 0.9012], ["O", 0.659, 0.8233, 0.6709], ["O", 0.3132, 0.6539, 0.9578], ["O", 0.9933, 0.864, 0.7259], ["O", 0.6809, 0.3632, 0.6671], ["O", 0.4953, 0.4783, 0.6721], ["O", 0.2714, 0.9747, 0.9131], ["O", 0.8203, 0.6543, 0.8051], ["O", 0.4402, 0.2252, 0.8765], ["O", 0.1747, 0.1361, 0.7781], ["O", 0.9254, 0.8919, 0.8469], ["Hf", 0.8808, 0.5507, 0.9316], ["O", 0.008, 0.3262, 0.7217], ["O", 0.8134, 0.1401, 0.6707], ["Hf", 0.1737, 0.4948, 0.6946], ["O", 0.0709, 0.2248, 0.8559], ["Zn", 0.3285, 0.7634, 0.7414], ["O", 0.1368, 0.5503, 0.8572], ["Hf", 0.9884, 0.3284, 0.9377], ["Hf", 0.2891, 0.8044, 0.9361], ["O", 0.9689, 0.9926, 0.6702], ["Hf", 0.5777, 0.2318, 0.7482], ["O", 0.0657, 0.7116, 0.9115], ["Hf", 0.3361, 0.4808, 0.938], ["O", 0.4113, 0.3853, 0.7955], ["O", 0.476, 0.9553, 0.9561], ["Hf", 0.9141, 0.724, 0.7663], ["N", 0.8232, 0.1646, 0.9588], ["Hf", 0.1806, 0.5997, 0.8113], ["O", 0.9801, 0.5484, 0.7856], ["O", 0.5257, 0.5491, 0.9597], ["O", 0.5395, 0.3747, 0.7223], ["Hf", 0.802, 0.8995, 0.8167], ["N", 0.9826, 0.4891, 0.9592], ["O", 0.7555, 0.3477, 0.722], ["Hf", 0.4867, 0.5601, 0.8223], ["Hf", 0.2841, 0.9176, 0.8027], ["Hf", 0.3325, 0.6045, 0.8768], ["N", 0.6903, 0.5322, 0.9022], ["Hf", 0.9326, 0.429, 0.7456], ["O", 0.1079, 0.8666, 0.7789], ["Hf", 0.466, 0.2499, 0.8235], ["O", 0.6648, 0.3608, 0.9538], ["O", 0.0362, 0.0095, 0.9596], ["N", 0.186, 0.4242, 0.9028], ["O", 0.4287, 0.1196, 0.7832], ["O", 0.3462, 0.1604, 0.6683], ["Hf", 0.7683, 0.1528, 0.8106], ["Hf", 0.6468, 0.9883, 0.6949], ["Hf", 0.984, 0.1598, 0.6978], ["O", 0.3695, 0.4514, 0.8588], ["O", 0.7798, 0.2662, 0.7727], ["Hf", 0.8355, 0.8286, 0.6978], ["O", 0.6475, 0.4148, 0.7749], ["Zn", 0.0841, 0.7224, 0.7042], ["O", 0.1505, 0.5947, 0.7305], ["O", 0.8711, 0.8085, 0.8999], ["O", 0.773, 0.0287, 0.8466], ["Hf", 0.6749, 0.0259, 0.9326], ["O", 0.551, 0.0718, 0.7201], ["N", 0.1677, 0.3186, 0.6734], ["O", 0.3995, 0.0313, 0.8382], ["O", 0.1701, 0.7727, 0.8321], ["O", 0.2631, 0.1862, 0.8369], ["N", 0.8028, 0.9838, 0.7204], ["O", 0.6494, 0.2466, 0.8248], ["O", 0.9365, 0.1221, 0.8021], ["Hf", 0.4163, 0.0219, 0.8826], ["O", 0.3751, 0.3272, 0.9212], ["Hf", 0.9924, 0.3505, 0.8708], ["O", 0.6644, 0.8508, 0.9591], ["Hf", 0.6677, 0.8416, 0.754], ["O", 0.5085, 0.8071, 0.7239], ["O", 0.3094, 0.7686, 0.7845], ["Hf", 0.3347, 0.301, 0.6981], ["O", 0.36, 0.4665, 0.7256], ["O", 0.6546, 0.7243, 0.8414], ["O", 0.9119, 0.5993, 0.7287], ["O", 0.0366, 0.5218, 0.6717], ["O", 0.3621, 0.8082, 0.8929], ["Hf", 0.5198, 0.4975, 0.7551], ["Hf", 0.7224, 0.4914, 0.6992], ["O", 0.8886, 0.5689, 0.8526], ["Hf", 0.7949, 0.4558, 0.8137], ["O", 0.6128, 0.4631, 0.8365], ["Hf", 0.6851, 0.7155, 0.9298], ["O", 0.1891, 0.852, 0.6711], ["O", 0.1654, 0.8418, 0.9618], ["O", 0.8325, 0.6709, 0.6715], ["O", 0.3627, 0.1475, 0.7252], ["O", 0.4941, 0.9782, 0.666], ["O", 0.8431, 0.8609, 0.7744], ["N", 0.8486, 0.7022, 0.9543], ["O", 0.5887, 0.1297, 0.9066], ["Hf", 0.7752, 0.6543, 0.8625], ["O", 0.341, 0.6418, 0.672], ["Hf", 0.0567, 0.9, 0.9285], ["Hf", 0.1421, 0.2383, 0.8091], ["O", 0.9066, 0.3446, 0.8304], ["O", 0.3753, 0.6592, 0.8321], ["O", 0.4756, 0.6342, 0.9089]]}, "definitions": "The barrier for holes is the channel's valence edge less the insulator's, and that for electrons is the insulator's conduction edge less the channel's. By our own rule, the glass's valence edge passes over one filled level for every 20 anions, which in oxides usually puts it 0.2 to 0.7 eV under the highest, and with nitrogen can put it further. Its conduction edge passes over up to as many empty levels that are spread over fewer than ten atoms.", "run_times": ["r²SCAN and HSE06 on the channel's crystal (4 atoms): 11 s on 16 vCPUs (Intel Xeon).", "melt, quench and vibrations of the glass with PET-MAD, 6 runs (104 atoms): 1,838 to 2,711 s each on 4 vCPUs (AMD EPYC).", "r²SCAN relaxation of the glass in the DFT code, 6 runs (104 atoms): 226 to 675 s each on 16 vCPUs (AMD EPYC, Intel Xeon).", "levels of the glass in the DFT code, once with HSE06 and twice with dielectric-dependent PBE0, 6 runs (104 atoms): 447 to 1,180 s each on 16 vCPUs (AMD EPYC, Intel Xeon).", "melt and quench of the insulator on the channel with PET-MAD, 10 runs (286 atoms): 739 to 1,872 s each on 16 vCPUs (AMD EPYC, Intel Xeon).", "r²SCAN relaxation of the stack in the DFT code, 10 runs (376 atoms): 419 to 1,129 s each on 16 vCPUs (AMD EPYC, Intel Xeon)."]}